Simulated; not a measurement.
{"formula": "NiZn6", "space_group": "Cmcm", "property": "relaxed structure and formation energy", "method": {"name": "r²SCAN", "program": "dft", "known_error": "On alloys and other crystals with few anions or none in our tests, it missed measured formation enthalpies by 0.05 eV per atom and volumes by 1.5% on average. Its competing phases and elements may have used any of our builds. Put on one zero, their energies agreed within 0.13 meV per atom in nine of ten, but about one magnetic run in fifty ended in another state."}, "notes": ["A learned potential took the relaxation's first steps, and DFT finished it. No distortion of lower symmetry was looked for, except any that an order of spins or orbitals brings, so the crystal may be unstable against one.", "The hull is built from a list of measured and predicted phases of these elements, in the same method. Most of those were relaxed by a learned potential and then loosely by DFT, which in a few left the potential's cell as it was.", "In our tests the cohesive energies of 22 transition metals missed by 0.4 eV per atom on average, and a compound carries its elements' errors in proportion.", "The states at the Fermi level are averaged over about 0.1 eV.", "A label such as Zn1 counts that element's sites, in the structure's order.", "The formation energy is relative to ferromagnetic fcc Ni and hcp Zn.", "Our list of phases has no other structure of this formula, so none was compared."], "structure": {"cell": {"a": 7.246, "b": 6.399, "c": 8.366}, "sites": [["Ni", "4c", 0, 0.0327, 0.25], ["Zn", "8e", 0.1801, 0, 0], ["Zn", "8f", 0, 0.3453, 0.087], ["Zn", "8g", 0.1877, 0.7107, 0.25]], "relaxed_in": "r²SCAN", "before_relaxation": {"source": "a calculated one from the Alexandria database", "space_group": "Cmcm", "cell": {"a": 7.334, "b": 6.467, "c": 8.603}, "sites": [["Ni", "4c", 0, 0.0333, 0.25], ["Zn", "8e", 0.1783, 0, 0], ["Zn", "8f", 0, 0.3493, 0.0909], ["Zn", "8g", 0.1863, 0.7091, 0.25]]}}, "values": {"formation_energy_eV_per_atom": -0.108, "energy_above_hull_meV_per_atom": 48, "cohesive_energy_eV_per_atom": 2.03, "band_gap_eV": 0.0, "states_at_fermi_level_per_eV_per_atom": 0.26, "unenhanced_sommerfeld_coefficient_mJ_per_K2_per_mol_of_atoms": 0.61, "density_g_per_cm3": 7.72, "volume_Å3_per_atom": 13.85, "magnetic_order": "none", "dimensions_of_bonding": 3, "is_polar": false, "nearest_neighbours_Å": {"Ni–Zn": 2.42}, "neighbours": {"Ni": "10 Zn (2 at 2.42, 6 at 2.47 and 2 at 2.53 Å)", "Zn1": "2 Ni at 2.47 Å and 9 Zn at 2.61 to 2.79 Å", "Zn2": "1 Ni at 2.42 Å and 12 Zn at 2.46 to 3.15 Å", "Zn3": "2 Ni at 2.47 and 2.53 Å and 11 Zn at 2.67 to 3.15 Å"}, "lowest_mixture_of_other_formulas": [{"formula": "Ni2Zn11", "space_group": "I-43m", "share_of_atoms": 0.675, "formation_energy_eV_per_atom": -0.168, "structure_is_from": "the Materials Project"}, {"formula": "Ni3Zn22", "space_group": "C2/m", "share_of_atoms": 0.325, "formation_energy_eV_per_atom": -0.132, "structure_is_from": "the Materials Project"}], "energy_above_that_mixture_meV_per_atom": 48}, "notes_on_the_results": {"notes": ["The relaxed crystal is itself among the listed phases, one from Alexandria.", "No lower state came from starting with parallel or opposed spins.", "Its electrons could fill whole bands, but these overlap the next by at least 1.58 eV."]}, "run_times": {"relaxation_and_ground_state": ["The learned potential PET-OMat, first guess at the structure, which DFT may not use (14 atoms): 6 s on 4 vCPUs (AMD EPYC).", "r²SCAN single point, 6 runs: from 11 s (14 atoms, 192 k-points, light settings) to 65 s (14 atoms, 192 k-points, spin-polarised, light settings) on 4 vCPUs, summing to 3.6 min.", "r²SCAN single point, 5 runs: from 11 s (14 atoms, 192 k-points, spin-polarised, light settings) to 29 s (28 atoms, 96 k-points, spin-polarised, light settings) on 16 vCPUs, summing to 93 s.", "r²SCAN relaxation (14 atoms, 192 k-points, 6 steps): 29 s on 16 vCPUs (AMD EPYC).", "r²SCAN single point with band energies (14 atoms, 216 k-points, bands at 215 k-points): 36 s on 4 vCPUs (Intel Xeon 6975P-C).", "Together these used 50 vCPU-minutes."]}}